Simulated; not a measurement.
{"formula": "Sr6Bi3Sb", "space_group": "P2_1/c", "property": "relaxed structure and formation energy", "method": {"name": "r²SCAN+rVV10", "program": "our DFT code"}, "notes": ["A learned potential took the relaxation's first steps, and DFT finished it. No distortion of lower symmetry was looked for, except any that an order of spins or orbitals brings, so the crystal may be unstable against one.", "The values with spin–orbit coupling rest on a further run, with no atom moved. All the others leave it out. In our tests on six compounds, our DFT code and VASP differed by 0.01 eV per atom on average in the coupling's effect on the formation energy.", "The hull is built from a list of measured and predicted phases of these elements, in the same method. Most of those were relaxed by a learned potential and then loosely by DFT, which in a few left the potential's cell as it was.", "Without spin–orbit coupling, which lowers free atoms of Tl, Pb, Bi and Po, the cohesive energy is too high.", "A label such as Sr1 counts that element's sites, in the structure's order.", "Our list of phases has no other structure of this formula, so none was compared.", "Its two gaps alone don't show whether spin–orbit coupling has inverted the bands.", "Without spin–orbit coupling, the gap in r²SCAN+rVV10 of a compound of Pb, Bi or Po can be far wider than the real one, as it is in PbTe and Bi₂Te₃.", "With spin–orbit coupling a gap in r²SCAN+rVV10 is usually too narrow, unless the bands are inverted, so it needn't be nearer the real one than the gap without."], "structure": {"cell": {"a": 8.258, "b": 8.828, "c": 14.233, "beta": 124.95}, "sites": [["Sr", "4e", 0.1137, 0.1832, 0.4311], ["Sr", "4e", 0.2405, 0.6902, 0.4227], ["Sr", "4e", 0.4065, 0.0802, 0.2516], ["Bi", "2a", 0, 0, 0], ["Bi", "4e", 0.2207, 0.0798, 0.7468], ["Sb", "2d", 0.5, 0, 0.5]], "relaxed_in": "r²SCAN+rVV10", "before_relaxation": {"source": "a calculated one from the Alexandria database", "space_group": "P2_1/c", "cell": {"a": 8.314, "b": 8.895, "c": 14.299, "beta": 124.24}, "sites": [["Sr", "4e", 0.116, 0.1798, 0.4358], ["Sr", "4e", 0.2348, 0.6929, 0.4178], ["Sr", "4e", 0.4054, 0.0788, 0.2515], ["Bi", "2a", 0, 0, 0], ["Bi", "4e", 0.216, 0.0809, 0.743], ["Sb", "2d", 0.5, 0, 0.5]]}}, "values": {"formation_energy_eV_per_atom": -1.062, "energy_above_hull_meV_per_atom": 89, "cohesive_energy_eV_per_atom": 3.27, "band_gap_eV": 0.81, "gap_is_direct": true, "least_direct_gap_eV": 0.81, "density_g_per_cm3": 4.98, "volume_Å3_per_atom": 42.52, "magnetic_order": "none", "formation_energy_with_spin_orbit_eV_per_atom": -1.051, "band_gap_with_spin_orbit_eV": 0.53, "least_direct_gap_with_spin_orbit_eV": 0.53, "dimensions_of_bonding": 3, "is_polar": false, "nearest_neighbours_Å": {"Sr–Sb": 3.19, "Sr–Bi": 3.24}, "neighbours": {"Sr1": "1 Sb at 3.19 Å, 4 Bi (2 at 3.27 to 3.38 and 2 at 3.83 to 4.15 Å) and 1 Sr at 4.13 Å", "Sr2": "3 Bi (1 at 3.24, 1 at 3.39 and 1 at 3.73 Å), 1 Sb at 3.25 Å and 1 Sr at 4.13 Å [1 more Bi at 4.35 Å]", "Sr3": "1 Sb at 3.24 Å and 3 Bi (1 at 3.29, 1 at 3.35 and 1 at 3.38 Å)", "Bi1": "6 Sr (2 at 3.24, 2 at 3.27 and 2 at 3.29 Å) [octahedron, angles 82 to 98°]", "Bi2": "7 Sr at 3.35 to 4.15 Å [1 more Sr at 4.35 Å]", "Sb": "6 Sr (2 at 3.19, 2 at 3.24 and 2 at 3.25 Å) [octahedron, angles 83 to 97°]"}, "lowest_mixture_of_other_formulas": [{"formula": "Sr3Bi2", "space_group": "R-3", "share_of_atoms": 0.75, "formation_energy_eV_per_atom": -1.116, "structure_is_by_analogy": true}, {"formula": "Sr3Sb2", "space_group": "Pnma", "share_of_atoms": 0.25, "formation_energy_eV_per_atom": -1.257, "structure_is_by_analogy": true}], "energy_above_that_mixture_meV_per_atom": 89}, "notes_on_the_results": {"notes": ["The formation energy is relative to fcc Sr (ferromagnetic in r²SCAN+rVV10, unlike the real metal; the moments lower that metal by about 8 meV per Sr atom), rhombohedral Bi and rhombohedral Sb.", "No moments survive from a start with parallel spins.", "The band gap is direct, at Γ."], "on_the_method": {"known_error": "On compounds with a large volume per atom in our tests, it missed measured formation enthalpies by 0.06 eV per atom and volumes by 1.7% on average. Its competing phases and elements may have used any of our builds. Put on one zero, their energies agreed within 0.13 meV per atom in nine of ten, but about one magnetic run in fifty ended in another state."}}, "run_times": {"relaxation_and_ground_state": ["The learned potential PET-MAD, first guess at the structure, which DFT may not use (20 atoms): 15 s on 4 vCPUs (AMD EPYC).", "Our DFT code, r²SCAN+rVV10 single point (20 atoms, 12 k-points, spin-polarised): 13 s on 16 vCPUs (AMD EPYC).", "Our DFT code, r²SCAN+rVV10 single point (20 atoms, 18 k-points): 22 s on 4 vCPUs (AMD EPYC).", "Our DFT code, r²SCAN+rVV10 relaxation, 2 runs (20 atoms): 21 s (54 k-points, 2 steps) and 36 s (24 k-points, 8 steps) on 16 vCPUs (AMD EPYC).", "Our DFT code, r²SCAN+rVV10 single point with band energies, 2 runs (20 atoms, 36 k-points): 17 s (bands at 5 k-points) and 41 s (bands at 78 k-points) on 16 vCPUs (AMD EPYC).", "Our DFT code, r²SCAN+rVV10+SOC single point with band energies, 2 runs (20 atoms, 18 k-points): 27 s (bands at 11 k-points) and 33 s (with a search for the band edges over many further k-points) on 16 vCPUs (AMD EPYC).", "Together these used 53 vCPU-minutes."]}}